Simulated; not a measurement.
{"formula": "CaHfSi2O7", "space_group": "C2", "property": "second-order optical susceptibility", "method": {"name": "r²SCAN perturbation theory to third order, for the electrons at low frequency with the ions held", "program": "The DFT code, with our own scripts for the figures over directions", "known_error": "In our tests on 17 crystals with gaps over 1.5 eV in r²SCAN, a main entry was typically 15% from the one measured with infrared light and at worst 3 times it, in NaNO₂, and small entries were far rougher."}, "notes": ["The response has local fields but no excitons, and keeps r²SCAN's own gap, which is about 5.8 eV on its k-mesh, though a mesh can miss the band edges.", "d is half of χ⁽²⁾, in Voigt's notation with x along a, y along b and z normal to both. Symmetry, and Kleinman's at low frequency, gives the entries that aren't listed, and all change sign in the inverted crystal.", "A powder's d is Kurtz and Perry's root mean square over orientations, which ignores phase matching. The largest d is a size, without its sign.", "Miller's ratio is the powder's d over the cube of the mean linear susceptibility.", "The values leave out spin–orbit coupling.", "The remaining notes are on the crystal's structure and ground state.", "The gap in r²SCAN is typically 20 to 30% too narrow, by our tests."], "values": {"powder_d_pm_per_V": 0.86, "largest_d_with_pump_and_harmonic_polarised_alike_pm_per_V": 1.24, "light_polarised_for_that_d": "at θ = 47° from z and φ = 135° from x", "d_pm_per_V": {"d22": -0.93, "d14": -0.84, "d23": 0.57, "d16": 0.08}, "refractive_indices_for_light_polarised": {"at θ = 19° from z and φ = 180° from x": 1.735, "along b": 1.771, "at θ = 71° from z and φ = 0° from x": 1.781}, "miller_ratio_pm_per_V": 0.092}, "structure": {"cell": {"a": 6.847, "b": 8.626, "c": 4.679, "beta": 101.55}, "sites": [["Ca", "2a", 0, 0, 0], ["Hf", "2a", 0, 0.6081, 0], ["Si", "4c", 0.2127, 0.2841, 0.4188], ["O", "2b", 0, 0.2288, 0.5], ["O", "4c", 0.1249, 0.7915, 0.2793], ["O", "4c", 0.1874, 0.4464, 0.2377], ["O", "4c", 0.2336, 0.6452, 0.7883]], "relaxed_in": "r²SCAN", "starting_structure": "a calculated one from the Open Quantum Materials Database"}, "ground_state": {"method": "r²SCAN", "program": "dft", "energy_above_hull_meV_per_atom": 1, "magnetic_order": "none"}, "run_times": {"this_property": ["r²SCAN DFPT Raman tensors and χ⁽²⁾ with their ground state (11 atoms, 36 k-points, 80-point k-mesh for the density and further k-points of its own for the field's response): 27 s on 16 vCPUs (AMD EPYC)."]}}